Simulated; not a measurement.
{"formula": "Ti2CoNiIr2Al2", "space_group": "P-4m2", "property": "electric field gradients and quadrupole couplings", "method": {"name": "r²SCAN", "program": "dft", "known_error": "These runs use the DFT code's usual PAW data, as the ground state did."}, "notes": ["The gradients are for atoms at rest. Vzz is the tensor's principal value of largest size. A coupling is the size of eQVzz/h, for the isotope's tabulated quadrupole moment Q (Stone, IAEA, INDC(NDS)-0833, 2021). A site's number counts its element's sites in the structure's order.", "Spin–orbit coupling is left out, which can move the gradients at and beside Ir. In our tests it moved some heavy elements' by next to nothing, and Bi's in Bi₂Se₃ by over half.", "The gradients are those of the magnetic state, whose order, uneven filling of the orbitals or slight distortion can give a site a gradient or an asymmetry that the structure's symmetry forbids. Where it makes a site's atoms differ, the largest is given. An NQR line leaves out the hyperfine field of that order, which would split it.", "The remaining notes are on the crystal's structure and ground state.", "r²SCAN can give a metal moments that are too large, or that the real one lacks, and can choose the wrong order."], "caution": "Some of these results are doubtful; see the notes after them.", "structure": {"cell": {"a": 4.24, "c": 6.002}, "sites": [["Ti", "2g", 0, 0.5, 0.2487], ["Co", "1a", 0, 0, 0], ["Ni", "1c", 0.5, 0.5, 0.5], ["Ir", "1b", 0.5, 0.5, 0], ["Ir", "1d", 0, 0, 0.5], ["Al", "2g", 0, 0.5, 0.7502]], "relaxed_in": "r²SCAN", "starting_structure": "a calculated one from the Open Quantum Materials Database"}, "values": {"sites": {"Ti": {"Vzz_1e21_V_per_m2": -0.28, "asymmetry": 0.84, "isotope": "49Ti", "quadrupole_coupling_size_MHz": 1.7, "highest_NQR_line_MHz": 0.337}, "Co": {"Vzz_1e21_V_per_m2": 0.02}, "Ni": {"Vzz_1e21_V_per_m2": null}, "Ir1": {"Vzz_1e21_V_per_m2": 8.22, "asymmetry": 0.0, "Vzz_axis": "along c", "isotope": "191Ir", "quadrupole_coupling_size_MHz": 162, "highest_NQR_line_MHz": 81.1}, "Ir2": {"Vzz_1e21_V_per_m2": -7.86, "asymmetry": 0.0, "Vzz_axis": "along c", "isotope": "191Ir", "quadrupole_coupling_size_MHz": 155, "highest_NQR_line_MHz": 77.6}, "Al": {"Vzz_1e21_V_per_m2": -0.1, "asymmetry": 0.67, "isotope": "27Al", "quadrupole_coupling_size_MHz": 0.364, "highest_NQR_line_MHz": 0.102}}}, "ground_state": {"method": "r²SCAN", "program": "dft", "energy_above_hull_meV_per_atom": 0, "magnetic_order": "antiferromagnetic"}, "notes_on_the_results": {"notes": ["In 10²¹ V/m², Vzz comes out as −0.09 (asymmetry 0.00) at Ni. That isn't given as a value, since it changes much with the k-points.", "At Ir1, a coarser mesh of k-points changes the gradient by 5%.", "By Löwdin's projections in the DFT code, Ir1's d orbitals hold 8.08 electrons, and dxy + dx²−y² − (dxz + dyz)/2 − dz² is −0.01, with z along the axis of Vzz; Ir2's d orbitals hold 8.11 electrons, and dxy + dx²−y² − (dxz + dyz)/2 − dz² is +0.01, with z along the axis of Vzz. These counts move charge from anions to cations, so they compare only between sites with like neighbours, and to about 0.03 electron. A positive imbalance makes Vzz more positive, but uneven p orbitals, which aren't counted, often outweigh it.", "The gradient at Ir1 and Ir2 is less sure than the known error says.", "At Ti, Co and Al, a coarser mesh of k-points may change the gradient by up to a quarter, or by 0.04 × 10²¹ V/m² where it is small.", "At Co the asymmetry comes out as 0.00, and 59Co's coupling and highest NQR line as 0.234 and 0.05 MHz. Only Vzz is given as a value, and it shows only that the gradient is near zero, since in a metal so small a one may be mostly the k-mesh's noise.", "Where the asymmetry is near 1, Vzz's sign and axis say little."]}, "run_times": {"this_property": ["r²SCAN single point with electric field gradients (16 atoms, 864 k-points, spin-polarised): 2.5 min on 16 vCPUs (Intel Xeon).", "r²SCAN single point with electric field gradients on a coarser k-mesh as a check (16 atoms, 392 k-points, spin-polarised): 1.7 min on 4 vCPUs (Intel Xeon).", "r²SCAN single point (16 atoms, 392 k-points, spin-polarised): 58 s on 16 vCPUs (AMD EPYC).", "Together these used 62 vCPU-minutes."]}}